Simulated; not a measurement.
{"formula": "K3CuS2", "space_group": "R-3c", "property": "Bader charges", "method": {"name": "r²SCAN+rVV10, with Bader's analysis of the density", "program": "our DFT code", "known_error": "In our tests on over 100 crystals, our DFT code's and VASP's mean charges of an element differed by 0.01 e in the median, and by about 0.3 e at most, in perchlorates, where our DFT code's match a calculation with all the electrons."}, "notes": ["A Bader charge is not an oxidation state: in a salt it's usually smaller, and in an alloy it also counts how the atoms share the space.", "Our own script averages the atoms' charges, and gives any maximum of the density on a bond between two like atoms of a non-metal or metalloid to those atoms.", "The remaining notes are on the crystal's structure and ground state.", "r²SCAN+rVV10 puts Cu's and Ag's filled d levels too high, so such a compound's gap is typically 0.6 to 1.1 eV too narrow, and can close."], "caution": "The crystal's structure or ground state is in some doubt; see the notes after the results.", "values": {"mean_charges_e": {"K": 0.79, "Cu": 0.16, "S": -1.27}, "mean_basin_volumes_Å3": {"K": 23.6, "Cu": 25.3, "S": 40.8}}, "structure": {"cell": {"a": 8.541, "c": 16.973}, "sites": [["K", "18e", 0.2798, 0, 0.25], ["Cu", "6b", 0, 0, 0], ["S", "12c", 0, 0, 0.1248]], "relaxed_in": "r²SCAN+rVV10", "starting_structure": "a calculated one, made by putting other elements into a structure from the Materials Project or the Crystallography Open Database and relaxing it with the learned potential PET-OMat"}, "ground_state": {"method": "r²SCAN+rVV10", "program": "our DFT code", "energy_above_hull_meV_per_atom": 0, "magnetic_order": "none"}, "notes_on_the_results": {"notes": ["The remaining notes are on the crystal's structure and ground state.", "Learned potentials relaxed some other structures of this formula and put them higher, and DFT didn't calculate them, so one may still be lower."]}, "run_times": {"this_property": ["Our DFT code, r²SCAN+rVV10 single point with Bader charges (12 atoms, 5×5×5 k-mesh): 33 s on 4 vCPUs (Intel Xeon)."]}}